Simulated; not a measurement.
{"formula": "KGd2AgS4", "space_group": "Cmcm", "property": "relaxed structure and formation energy", "method": {"name": "r²SCAN", "program": "dft", "known_error": "On compounds other than oxides and halides in our tests, it missed measured formation enthalpies by 0.06 eV per atom and volumes by 1.6% on average. Its competing phases and elements may have used any of our builds. Put on one zero, their energies agreed within 0.13 meV per atom in nine of ten, but about one magnetic run in fifty ended in another state."}, "notes": ["A learned potential took the relaxation's first steps, and DFT finished it. No distortion of lower symmetry was looked for, except any that an order of spins or orbitals brings, so the crystal may be unstable against one.", "The hull is built from a list of measured and predicted phases of these elements, in the same method. Most of those were relaxed by a learned potential and then loosely by DFT, which in a few left the potential's cell as it was.", "In our tests the cohesive energies of 22 transition metals missed by 0.4 eV per atom on average, and a compound carries its elements' errors in proportion.", "A label such as S1 counts that element's sites, in the structure's order.", "Our list of phases has no other structure of this formula, so none was compared.", "The gap in r²SCAN is typically 20 to 30% too narrow, by our tests.", "r²SCAN can choose the wrong magnetic order, or give one to a crystal that really has none."], "structure": {"cell": {"a": 4.075, "b": 13.537, "c": 14.222}, "sites": [["K", "4c", 0, 0.1156, 0.25], ["Ag", "4c", 0, 0.8368, 0.25], ["Gd", "8f", 0, 0.3679, 0.065], ["S", "4a", 0, 0, 0], ["S", "4c", 0, 0.4434, 0.25], ["S", "8f", 0, 0.2649, 0.6034]], "relaxed_in": "r²SCAN", "before_relaxation": {"source": "a calculated one, made by putting other elements into a structure from the Materials Project or the Crystallography Open Database and relaxing it with the learned potential PET-OMat", "space_group": "Cmcm", "cell": {"a": 4.081, "b": 13.659, "c": 14.252}, "sites": [["K", "4c", 0, 0.1146, 0.25], ["Ag", "4c", 0, 0.8366, 0.25], ["Gd", "8f", 0, 0.3685, 0.0645], ["S", "4a", 0, 0, 0], ["S", "4c", 0, 0.4426, 0.25], ["S", "8f", 0, 0.2629, 0.6025]]}}, "values": {"formation_energy_eV_per_atom": -1.828, "energy_above_hull_meV_per_atom": 9, "cohesive_energy_eV_per_atom": 4.78, "band_gap_eV": 1.68, "gap_is_direct": false, "least_direct_gap_eV": 1.75, "density_g_per_cm3": 4.99, "volume_Å3_per_atom": 24.51, "magnetic_order": "antiferromagnetic", "kind_of_order_is_decided_in_this_method": true, "net_moment_μB_per_formula_unit": 0.0, "dimensions_of_bonding": 3, "is_polar": false, "nearest_neighbours_Å": {"Ag–S": 2.5, "Gd–S": 2.77, "K–S": 3.1}, "neighbours": {"K": "8 S (2 at 3.10, 4 at 3.33 and 2 at 3.88 Å) and 3 Ag (2 at 3.62 and 1 at 3.77 Å) [1 more S at 4.44 Å]", "Ag": "4 S at 2.50 Å and 4 Gd at 3.35 Å [AgS₄ tetrahedron]", "Gd": "6 S (3 at 2.77, 1 at 2.82 and 2 at 2.86 Å) and 2 Ag at 3.35 Å [GdS₆ octahedron, angles 81 to 95°]", "S1": "4 Gd at 2.86 Å and 2 K at 3.88 Å", "S2": "2 Ag at 2.50 Å (109° apart), 2 Gd at 2.82 Å and 2 K at 3.10 Å", "S3": "1 Ag at 2.50 Å, 3 Gd at 2.77 Å and 2 K at 3.33 Å"}, "lowest_mixture_of_other_formulas": [{"formula": "GdAgS2", "space_group": "P4_32_12", "share_of_atoms": 0.5, "formation_energy_eV_per_atom": -1.529, "structure_is_from": "the Materials Project"}, {"formula": "KGdS2", "space_group": "R-3m", "share_of_atoms": 0.5, "formation_energy_eV_per_atom": -2.147, "structure_is_from": "the Materials Project"}], "energy_above_that_mixture_meV_per_atom": 9}, "notes_on_the_results": {"notes": ["Through its 4 S, Ag shares edges with 4 Gd, and corners with 2 Ag (Ag–S–Ag 109°) and 2 Gd. Through its 6 S, Gd shares edges with 2 Ag and 5 Gd, and corners with 1 Ag and 3 Gd (Gd–S–Gd 138 to 180°). That count leaves out K.", "The formation energy is relative to bcc K, fcc Ag, ferromagnetic hcp Gd and orthorhombic S₈.", "The band gap is indirect, from Γ to the zone-boundary point k = (0, 1, 0). The least direct gap lies at the zone-boundary point k = (0, 1, 0). Here k is in the reciprocal axes of the conventional cell."]}, "run_times": {"relaxation_and_ground_state": ["The learned potential PET-OMat, first guess at the structure, which DFT may not use (16 atoms): 8 s on 4 vCPUs (Intel Xeon).", "r²SCAN single point, 16 runs (spin-polarised): from 19 s (16 atoms, 24 k-points, light settings) to 90 s (32 atoms, 12 k-points, light settings) on 4 vCPUs, summing to 13 min.", "r²SCAN single point (16 atoms, 96 k-points, spin-polarised): 31 s on 16 vCPUs (Intel Xeon).", "r²SCAN relaxation (16 atoms, 24 k-points, spin-polarised, 5 steps): 52 s on 4 vCPUs (Intel Xeon).", "r²SCAN single point with band energies (16 atoms, 96 k-points, bands at 60 k-points, spin-polarised): 4 s on one H100 GPU.", "r²SCAN single point with band energies (16 atoms, 96 k-points, bands at 10 k-points, spin-polarised): 71 s on 4 vCPUs (Intel Xeon 6975P-C).", "Together these used 70 vCPU-minutes and 4 s of an H100."]}}